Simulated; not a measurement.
{"formula": "K3Zr(SO4)F5·H2O", "space_group": "P2_1/c", "property": "surface energy and band edges", "of": {"face": "(0 1 1)", "termination": "H, with K2F2 (out of K2O2F3) at 0.42 Å, F (out of FH) at 0.70 Å, O at 0.79 Å, half a plane of Zr2H2 at 1.56 Å, F at 1.78 Å, K at 2.26 Å, H (out of FH) at 2.49 Å, O2F (out of K2O2F3) at 2.65 Å, FH at 3.01 Å and O at 3.35 Å beneath it as cut"}, "method": {"name": "r²SCAN on a slab, with HSE06 for the band edges that are marked so", "program": "dft", "known_error": "In our tests on ten faces, ionisation energies were on average 0.4 eV off in HSE06 and 0.8 in r²SCAN, and up to 1.1 and 1.7 too low (MgO), and seven faces' affinities 0.3 and 0.4 eV off on average, and up to 0.9 and 1.2; the surface energy is untested."}, "notes": ["The band edges are the crystal's own, and leave out the face's states in the gap.", "The cut isn't flat, but goes round some atoms.", "The slab is bare and stoichiometric. A learned potential (PET-OMat) chose its cut and starting positions, from which r²SCAN relaxed it, with its middle held. A reconstruction may have been missed.", "The remaining notes are on the crystal's structure and ground state.", "The gap in r²SCAN is typically 20 to 30% too narrow, by our tests."], "caution": "Some of these results are doubtful; see the notes after them.", "structure": {"cell": {"a": 6.693, "b": 16.688, "c": 10.967, "beta": 127.46}, "sites": [["K", "4e", 0.065, 0.1182, 0.4693], ["K", "4e", 0.2932, 0.1626, 0.1848], ["K", "4e", 0.4158, 0.6167, 0.5451], ["Zr", "4e", 0.2249, 0.6938, 0.8011], ["H", "4e", 0.4035, 0.5515, 0.065], ["H", "4e", 0.5187, 0.0091, 0.6965], ["S", "4e", 0.0254, 0.039, 0.8291], ["O", "4e", 0.0398, 0.0923, 0.7237], ["O", "4e", 0.0453, 0.0428, 0.2285], ["O", "4e", 0.1842, 0.5793, 0.677], ["O", "4e", 0.2599, 0.0421, 0.9853], ["O", "4e", 0.366, 0.5212, 0.1245], ["F", "4e", 0.0993, 0.2221, 0.9034], ["F", "4e", 0.1145, 0.7398, 0.9227], ["F", "4e", 0.302, 0.6884, 0.3028], ["F", "4e", 0.4868, 0.6379, 0.0038], ["F", "4e", 0.4888, 0.192, 0.7172]], "relaxed_in": "r²SCAN", "starting_structure": "a measured one from the Crystallography Open Database", "slab": {"atoms": 204, "thickness_A": 23.2, "surface_cell": {"a": 6.69, "b": 18.82, "gamma": 89.9}}}, "values": {"surface_energy_J_per_m2": 0.32, "ionisation_energy_eV": 6.21, "electron_affinity_eV": 0.23, "ionisation_energy_hse06_eV": 7.1, "electron_affinity_hse06_eV": -0.2, "filled_surface_states_above_valence_top_eV": 0.33, "tensile_surface_stress_averaged_over_directions_N_per_m": 0.1, "outer_atoms_move_out_from_slab_middle_A": {"H": -1.11}}, "ground_state": {"method": "r²SCAN", "program": "dft", "energy_above_hull_meV_per_atom": 2, "magnetic_order": "none"}, "notes_on_the_results": {"notes": ["Relaxing moves H atoms by up to 1.5 Å, so the values are of a face that has rearranged, and may no longer end as it was cut.", "The cut breaks 9.5 K–F (2.57 to 2.88 Å) and 9.5 K–O (2.82 to 2.90 Å) bonds per nm², besides 1.6 H–F (1.81 Å) contacts and 1.6 H···O (1.97 Å) hydrogen bonds, for the two new faces together."]}, "run_times": {"this_property": ["The learned potential PET-OMat, first guess at the structure, which DFT may not use (68 atoms): 20 s on 4 vCPUs (AMD EPYC).", "The learned potential PET-OMat, screening and relaxations of candidate slabs, 5 runs: from 9 s (at most 128 atoms) to 25 min (at most 200 atoms, 8 faces) on 16 vCPUs (AMD EPYC), summing to 41 min.", "r²SCAN relaxation in a fixed cell, 9 runs (cell with vacuum): from 81 s (68 atoms, 6 k-points, 15 steps) to 9.8 min (204 atoms, 3 k-points, 8 steps) on 16 vCPUs (Intel Xeon), summing to 35 min.", "r²SCAN single point, 16 runs: from 21 s (68 atoms, 18 k-points) to 3.1 min (204 atoms, 6 k-points, cell with vacuum) on 16 vCPUs (Intel Xeon), summing to 21 min.", "r²SCAN single point with band energies, 6 runs: from 13 s (68 atoms, 6 k-points, bands at 1 k-point) to 11 min (204 atoms, 3 k-points, bands at 11 k-points, cell with vacuum) on 16 vCPUs (Intel Xeon), summing to 24 min.", "HSE06 single point with band energies (68 atoms, 6 k-points, bands at 2 k-points): 77 s on 32 vCPUs (Intel Xeon).", "HSE06 single point, 4 runs (cell with vacuum): from 70 s (68 atoms, 4 k-points) to 5.1 min (136 atoms, 2 k-points) on 16 vCPUs (Intel Xeon), summing to 14 min.", "Together these used 37 vCPU-hours.", "These runs were for 5 cuts of its faces together."]}}